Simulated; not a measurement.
{"formula": "Pb4O2SCl2", "space_group": "C2/m", "property": "spin–orbit splittings at the band edges", "method": {"name": "r²SCAN with spin–orbit coupling", "program": "dft", "known_error": "In our tests on 11 semiconductors with no atom heavier than tellurium, r²SCAN's split-off energies were typically 5% under the measured ones (in Carrier and Wei, arXiv:cond-mat/0403409), while its gaps are usually too narrow, and its spin splittings have had only one test against measurement (Sakano et al., arXiv:1205.3005)."}, "notes": ["The bands, and so the gap, were made self-consistent with spin–orbit coupling, with no atom moved.", "The crystal has an inversion, which with time reversal keeps every level twofold, so no band's spins are split.", "Coordinates of k are in the reciprocal axes of the conventional cell.", "The remaining notes are on the crystal's structure and ground state.", "Without spin–orbit coupling, the gap in r²SCAN+rVV10 of a compound of Pb, Bi or Po can be far wider than the real one, as it is in PbTe and Bi₂Te₃.", "With spin–orbit coupling a gap in r²SCAN+rVV10 is usually too narrow, so it needn't be nearer the real one than the gap without."], "values": {"r²SCAN_gap_without_the_coupling_eV": 2.02, "r²SCAN_gap_with_the_coupling_eV": 1.75, "valence_top_at": "near k = (0.96, 0, 0)", "conduction_bottom_at": "zone-boundary point k = (0.5, 0.5, −0.5)", "valence_spin_splitting_meV": 0, "valence_spin_splitting_coefficient_α_eV_Å": 0, "conduction_spin_splitting_meV": 0, "conduction_spin_splitting_coefficient_α_eV_Å": 0}, "structure": {"cell": {"a": 15.657, "b": 3.953, "c": 7.383, "beta": 109.19}, "sites": [["Pb", "4i", 0.213, 0, 0.1721], ["Pb", "4i", 0.4628, 0, 0.2383], ["O", "4i", 0.3226, 0, 0.0239], ["S", "2a", 0, 0, 0], ["Cl", "4i", 0.1309, 0, 0.5739]], "relaxed_in": "r²SCAN+rVV10", "starting_structure": "a calculated one from the Alexandria database"}, "ground_state": {"method": "r²SCAN+rVV10", "program": "dft", "energy_above_hull_meV_per_atom": 7, "magnetic_order": "none"}, "notes_on_the_results": {"notes": ["Without the coupling, neither edge is a threefold level that lies clear of the other bands, so no split-off energy is given."]}, "run_times": {"this_property": ["r²SCAN single point, 2 runs (9 atoms): 13 s (48 k-points) and 27 s (200 k-points) on 4 vCPUs (Intel Xeon).", "r²SCAN single point with band energies, 2 runs (9 atoms, 48 k-points): 5 s (bands at 10 k-points) and 30 s (bands at 86 k-points) on 4 vCPUs.", "r²SCAN+SOC single point with band energies (9 atoms, 48 k-points, with a search for the band edges over many further k-points): 10 s on 16 vCPUs (Intel Xeon).", "Together these used 7.7 vCPU-minutes."]}}